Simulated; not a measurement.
{"formula": "AcCr4Se8", "space_group": "R-3m", "property": "magnetocrystalline anisotropy and orbital moments", "method": {"name": "r²SCAN with spin–orbit coupling, in the projected form, by second variation, summed by tetrahedra, without the spins' canting", "program": "dft", "known_error": "On 20 ferromagnetic metals in our tests, given their measured structures and orders, it had the measured easy direction for 16 and the anisotropy constant within a factor of two for 10, but another order can reverse its sign. r²SCAN has no unique form for spins that can tilt. On 60 random magnets with small cells, in the DFT code but with smearing, older PAW data and coarser k-meshes, the spin–orbit part in its multicollinear form, which we trust less, differed from the projected form's by a median of 21%, and had the other sign for 6."}, "notes": ["These values belong to the calculated collinear order, which may well not be the real one, and another order would have others.", "With so heavy an element, second variation can be a third off a self-consistent result.", "The anisotropy is for 0 K, and includes the dipolar energy. We haven't tested the orbital moments against measurements.", "An element's sites are numbered as they come in the structure.", "The remaining notes are on the crystal's structure and ground state.", "Without a U, r²SCAN+rVV10 can turn an insulating sulfide or selenide with moments into a metal, as r²SCAN did GaV₄S₈ in our tests, though most such metals had no gap in HSE06 either.", "r²SCAN+rVV10 can give a metal moments that are too large, or that the real one lacks, and can choose the wrong order."], "caution": "The crystal's structure or ground state is in some doubt; see the notes after the results.", "structure": {"cell": {"a": 7.259, "c": 21.41}, "sites": [["Cr", "3a", 0, 0, 0], ["Cr", "9e", 0.5, 0, 0], ["Ac", "3b", 0, 0, 0.5], ["Se", "6c", 0, 0, 0.2661], ["Se", "18h", 0.1629, 0.8371, 0.0659]], "relaxed_in": "r²SCAN+rVV10", "starting_structure": "a calculated one from the Alexandria database"}, "values": {"anisotropy_constant_MJ_per_m3": -2.18, "anisotropy_energy_meV_per_magnetic_atom": -1.1, "easy_plane_at_right_angles_to": "c", "direction_is_clear_of_the_k_point_error": true, "field_that_turns_it_out_of_the_plane_T": 14, "spin_magnetisation_T": 0.4, "orbital_moments_μB": {"spins along c": {"Cr1": -0.008, "Cr2": -0.007, "Se1": 0.027, "Se2": 0.009}, "spins along a": {"Cr1": -0.006, "Cr2": 0.0, "Se1": 0.028, "Se2": 0.008}}}, "ground_state": {"method": "r²SCAN+rVV10", "program": "dft", "energy_above_hull_meV_per_atom": 70, "magnetic_order": "ferromagnetic", "kind_of_order_is_decided_in_this_method": false}, "notes_on_the_results": {"notes": ["Spin–orbit coupling is added to the collinear state by second variation. In r²SCAN the spin moments within atomic spheres are Cr1 2.81, Cr2 2.89, Se1 −0.21, Se2 −0.11 μB.", "The spins lie in the plane at right angles to c. Along c they cost 1.11 meV per magnetic atom more, so K = −2.18 MJ/m³, to within about 0.14 from the k-points and how they are summed.", "In meV per magnetic atom, the energy along a less that along c is made of −0.92 from spin–orbit coupling in second variation with smearing, −0.15 from removing the smearing and −0.05 from the dipolar fields between the atoms (without a sample's shape). Half the change in each element's spin–orbit energy is Cr +0.04, Ac +0.01, Se −0.75. That splits what two elements cause together equally between them, and would add up to the first part if second order were exact.", "Orbital moments are means over a site's atoms, projected on orthogonalised (Löwdin) atomic orbitals, in second variation, and positive where parallel to the atom's spin.", "As a magnet it has no easy axis, and so no magnetic hardness.", "The dipolar part is summed over the spin density of the run without spin–orbit coupling. It leaves out each atom's field on itself, taking an atom to be all the points that lie nearest to it.", "In its projected form, r²SCAN sees the spin density only along the direction that is being tested, so a tilt of the spins away from that direction has no exchange field. Symmetry lets the spins cant when they lie along some of these directions. The projected form leaves out the energy of that canting, which can exceed the whole anisotropy, and reverse its sign.", "The finest k-mesh has 3,375 points. The directions' energies are summed on it by tetrahedra, which have no smearing but converge more slowly with the k-mesh. The density, the spin and orbital moments and the elements' shares have a Gaussian smearing of 0.1 eV. The PAW data and the cutoff, of 528 eV, are the defaults of the DFT code.", "The remaining notes are on the crystal's structure and ground state.", "The magnetic order is undecided, since the lowest states are too close to rank with confidence.", "The ground state's Fermi level lies about 0.3 eV below a gap of about 0.7 eV, with 1 hole between them for every 13 atoms."]}, "run_times": {"this_property": ["r²SCAN single point (13 atoms, 5×5×5 k-mesh, spin-polarised): 52 s on 4 vCPUs (Intel Xeon).", "NumPy and SciPy, dipolar sum over the spin density: 24 s on 4 vCPUs (Intel Xeon).", "r²SCAN single point with force-theorem magnetic anisotropy, continued from the converged state, 2 runs (13 atoms, 5×5×5 k-mesh, spin-polarised): 11 min (10×10×10 k-mesh for the non-self-consistent bands) and 22 min (15×15×15 k-mesh for the non-self-consistent bands) on 4 vCPUs (Intel Xeon).", "Together these used 2.3 vCPU-hours."]}}